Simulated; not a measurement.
{"formula": "Ba3Sc2O5F2", "space_group": "I4/mmm", "property": "band gap", "method": {"name": "HSE06, without phonons or spin–orbit coupling, but for the values that name the coupling", "program": "dft"}, "notes": ["Coordinates of k are in the reciprocal axes of the conventional cell."], "values": {"band_gap_eV": 5.47, "gap_type": "indirect", "valence_top_at": "zone-boundary point k = (0.5, 0.5, 0)", "conduction_bottom_at": "zone-boundary point k = (0, 0, 1)", "least_direct_gap_eV": 5.71, "least_direct_gap_at": "zone-boundary point k = (0, 0, 1)", "band_gap_with_spin_orbit_eV": 5.47}, "structure": {"cell": {"a": 4.154, "c": 22.146}, "sites": [["Ba", "2a", 0, 0, 0], ["Ba", "4e", 0, 0, 0.1755], ["Sc", "4e", 0, 0, 0.4097], ["O", "2b", 0, 0, 0.5], ["O", "8g", 0, 0.5, 0.1014], ["F", "4e", 0, 0, 0.2998]], "relaxed_in": "r²SCAN", "starting_structure": "a calculated one, made by putting other elements into a structure from the Materials Project or the Crystallography Open Database and relaxing it with the learned potential PET-OMat"}, "ground_state": {"method": "r²SCAN", "program": "dft", "energy_above_hull_meV_per_atom": 0, "band_gap_eV": 4.45, "magnetic_order": "none"}, "notes_on_the_results": {"notes": ["Spin–orbit coupling doesn't change the gap in r²SCAN on this structure, and so is taken not to change HSE06's."], "on_the_method": {"known_error": "In our tests on crystals other than halides to which it gave 4 to 6 eV, HSE06 missed 14 measured band gaps by 0.4 eV on average, nearly always too narrow, and 28 edges of absorption by as much, either way."}}, "run_times": {"this_property": ["HSE06 single point with band energies (12 atoms, 25 k-points, bands at 4 k-points): 12 s on 16 vCPUs (AMD EPYC).", "r²SCAN+SOC single point with band energies (12 atoms, 49 k-points, with a search for the band edges over many further k-points): 23 s on 16 vCPUs (AMD EPYC).", "Together these used 9.3 vCPU-minutes.", "Of these, the runs added for a study of the band edges with spin–orbit coupling (methods run: r²SCAN+SOC) used 6.1 vCPU-minutes.", "A calculation may also rest on runs that weren't added for it."]}}